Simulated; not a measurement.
{"reaction": "[MnF(H₂O)₅]⁺ + F⁻ ⇌ [MnF₂(H₂O)₄] + H₂O", "what": "Binding of F⁻, to give Mn(II) with 2 × fluoride, at a net charge of 0", "ligand": {"name": "fluoride", "as_a_neutral_molecule": "HF", "SMILES_without_its_movable_protons,_and_with_its_donors_numbered": "[F-:1]"}, "about": "An equilibrium in water at 25 °C and infinite dilution, of the sort that decides what wet etches, cleans and polishes dissolve and keep in solution. A complex here has one central atom, and is given in its lowest form found, with whatever number of bound waters that has. Ions and ligands are crossed to fill series, so many of these species would really precipitate, polymerise or react further, or form too slowly to be seen, and none of that is considered.", "series": ["Binding of F⁻, to give M(II) with 2 × fluoride, at a net charge of 0", "Binding of L, with a charge of −1, to give Mn(II) with 2 × L, at a net charge of 0", "Binding of F⁻, to give Mn(II) with n × fluoride, at a net charge of +2 − n"], "method": {"solvent": "There are two models of the water, both inside a continuum. The fuller one gives each solute 12 explicit outer waters, beyond any that are bound to its centre. The other has no outer waters. The continuum has no hydrogen bonds, and hydrates small or highly charged ions too weakly, so without outer waters a reaction that neutralises charge is often too favourable by many powers of ten.", "structures": "The learned potential OrbMol-v2, with a cheap continuum and corrections from DFT, searched the number of bound waters, the donors, the protons' places, the shape and the conformation. The lowest forms were then relaxed in B3LYP-D4 by PySCF, in C-PCM water with SMD's radii, with def2-SVP on H to F, def2-TZVP on heavier atoms (less the main groups' f functions), and diffuse functions on N, chalcogens and halogens. They were ranked by their free energy in ωB97M-V, the main method, less 8 kJ/mol for each bound water, which is our estimate of its gain from outer waters. The lowest was given outer waters, as were any close second and any likely form with one or two more bound waters, which may last only among outer ones. The lowest of those was then taken, by that method and the potential's vibrations, or by DFT's own where those were in doubt. It's used in every method. The model with no outer waters uses the form from which that cluster was begun, which needn't be its own lowest. Except under its clusters, a species is described below as it is with no outer waters.", "outer_waters": "The learned potential searched about 250 arrangements of the outer waters on that form, and B3LYP-D4 relaxed the whole of the likeliest cluster in which the solute keeps its protons and ligands. Its vibrations are from one-sided differences of DFT's forces, less the potential's estimate of their anharmonic error. A solute X has the chemical potential of X(H₂O)₁₂, less that of (H₂O)₁₂ at a twelfth of the liquid's concentration. One minimum so stands for the liquid's many arrangements. Bound waters may come off as it relaxes, which leaves more than 12 outer ones, and those further ones are subtracted at water's own chemical potential. The solute's conformation isn't searched again among the waters, so it may keep an inner hydrogen bond that they would really open. A free ligand, or an ion with only water's ligands, usually has the mean of two or three independent searches. Any CCSD(T) value with outer waters is ωB97M-V's, plus what CCSD(T) changes in the reaction without them, in which each proton is for this counted as H₃O⁺ less H₂O. There is none if a species has another form among the waters.", "free_energies": "All methods share the terms for nuclear motion: a rigid rotor with B3LYP-D4's unscaled harmonic vibrations, from differences of its forces, with Grimme's free-rotor entropy for modes under about 100 cm⁻¹. Small imaginary wavenumbers, which waters' nearly free turns often give, count as real. The terms include the spin's multiplicity and the symmetry number, which for a complex and its clusters is that of its donors on the nearest ideal polyhedron, halved if it's chiral and its ligand isn't. A linear complex has the whole molecule's, if that is larger. Other forms, conformers and orbital degeneracy aren't counted. Solutes are at 1 mol/L, and water is the pure liquid.", "energies": "Final energies are single points by PySCF, in the def2-TZVPD basis with density fitting, in SMD's continuum of water at 25 °C, with SMD18's radii for Br and I and at least 2 Å for each metal. Elements past Kr have def2's scalar-relativistic core potentials, and there is no other relativity, no spin–orbit coupling and no counterpoise correction. The second continuum is C-PCM, with 1.2 times the van der Waals radii (1.32 Å for H, and at least 2.4 Å for metals) and no surface tensions. The values in a vacuum are on the same structures. There most ions with two or more negative charges don't bind their last electrons, which only the basis holds in. Open shells are unrestricted. Several fillings of the centre's open shell were tried where its levels lie close.", "water": "With outer waters, a water molecule's chemical potential is the step from (H₂O)₁₂ to (H₂O)₁₃, by the means of about 16 searches of each. Without them, it's that of one molecule in the continuum, at 55.34 mol/L.", "properties": "Charges, spins and Wiberg's bond orders are of ωB97M-V's orbitals in SMD, in intrinsic atomic orbitals that are built on the free atoms' Hartree–Fock orbitals. The frontier levels are that calculation's too, where the lowest empty one is often a diffuse state, and the dipole is about the centre of mass.", "tests": "Of 464 species that were searched again with twice the starts, 13 came out over 14 kJ/mol lower with outer waters, which is 2.5 powers of ten in a constant, and 13 as much higher. The largest fall was 25 kJ/mol. Of 925 searches of outer waters on ions that had several, 1 ended over 25 kJ/mol above their middle one, or the lower of two. Such a stray is left out, but wouldn't be noticed in a complex with a ligand, which nearly always has only one. In 189 reactions with no outer waters, ωB97M-V/def2-QZVPPD was 2.9 kJ/mol from the main method on average (4.2% of their free energies' mean size). In 189 reactions with no outer waters, ωB97M-V by Psi4 was 0.9 kJ/mol from the main method on average (1.3% of their free energies' mean size).", "runs": "The runs below include those on rival forms, whose warnings needn't apply to the forms that are used."}, "results": [{"model": "with 12 outer waters", "equation": "[MnF(H₂O)₅]⁺ + F⁻ ⇌ [MnF₂(H₂O)₄] + H₂O", "known_error": "Against 553 binding constants that were measured, or follow from measured constants, ωB97M-V's values with 12 outer waters were 2.5 powers of ten off on average (50% of their mean size), with a mean error of +1.8. The other methods' average misses were: PBE0-D3(BJ) 3.3, r²SCAN-D4 2.9, CCSD(T) 2.5 (on 131). Between like-charged cases that differ only in the ion or the ligand, the 2741 changes were off by 67% of their measured mean size, and 92% of the 1754 of a power of ten or more had the right sign. Within one oxidation state, the 2708 changes were off by 67% of their measured mean size, and 92% of the 1736 of a power of ten or more had the right sign. The check of ωB97M-V, whose marks were 2 powers of ten, 50% and 85%, was missed. For the 270 with a ligand that we class, like this one, as binding by one donor, the mean error was +0.3, with a standard deviation of 1.9. For the 47 with this case's charges, the mean error was +0.0, with a standard deviation of 2.1. For the 22 with this ion, the mean error was +1.9, with a standard deviation of 3.3. For the 44 with this ligand, the mean error was +0.1, with a standard deviation of 1.5.", "scatter": "Independent searches of one solute's outer waters scatter by about 6 kJ/mol, which here is a standard deviation of about 1.5 in the value.", "log₁₀ K of binding": {"ωB97M-V": 0.6, "PBE0-D3(BJ)": 0.7, "r²SCAN-D4": 1.1}, "agreement": "The 3 methods agree in sign, and span 0.5. They share the structures and the model of the water, whose errors aren't in that spread."}, {"model": "with no outer waters", "equation": "[MnF(H₂O)₅]⁺ + F⁻ ⇌ [MnF₂(H₂O)₄] + H₂O", "known_error": "Against 553 binding constants that were measured, or follow from measured constants, ωB97M-V's values with no outer waters were 9.3 powers of ten off on average (185% of their mean size), with a mean error of +9.3. The other methods' average misses were: PBE0-D3(BJ) 10.0, r²SCAN-D4 10.1, LC-ωPBE-D3(BJ) 10.4, CCSD(T) 9.1 (on 188). Between like-charged cases that differ only in the ion or the ligand, the 2741 changes were off by 121% of their measured mean size, and 93% of the 1754 of a power of ten or more had the right sign. Within one oxidation state, the 2708 changes were off by 120% of their measured mean size, and 93% of the 1736 of a power of ten or more had the right sign. The check of ωB97M-V, whose marks were 2 powers of ten, 50% and 85%, was missed. For the 270 with a ligand that we class, like this one, as binding by one donor, the mean error was +6.9, with a standard deviation of 5.1. For the 47 with this case's charges, the mean error was +7.4, with a standard deviation of 4.2. For the 22 with this ion, the mean error was +7.7, with a standard deviation of 5.3. For the 44 with this ligand, the mean error was +14.4, with a standard deviation of 3.7.", "log₁₀ K of binding": {"ωB97M-V": 10.6, "PBE0-D3(BJ)": 10.5, "r²SCAN-D4": 11.8, "LC-ωPBE-D3(BJ)": 9.9}, "agreement": "The 4 methods agree in sign, and span 1.9, or 18% of ωB97M-V's value. They share the structures and the model of the water, whose errors aren't in that spread.", "in_another_continuum": {"ωB97M-V in C-PCM": 11.8}}], "free_energy's_parts_kJ_per_mol": {"ωB97M-V energy in a vacuum": -605.6, "ωB97M-V SMD solvation": 543.7, "B3LYP-D4 nuclear motion, with spin and symmetry": 1.2, "total with no outer waters": -60.7, "ωB97M-V change to the model with outer waters": 57.1, "total with 12 outer waters": -3.6}, "species": [{"species": "[MnF(H₂O)₅]⁺", "spin": "sextet", "spins_tried": ["sextet"], "ωB97M-V_⟨S²⟩": 8.752, "coordination_number": 6, "shape": "octahedral", "opposite_each_other": ["F and H₂O", "H₂O and H₂O", "H₂O and H₂O"], "bonds_to_the_centre": [{"donor": "F", "B3LYP-D4_lengths_Å": [1.987], "ωB97M-V_bond_orders": [0.27]}, {"donor": "H₂O", "B3LYP-D4_lengths_Å": [2.253, 2.254, 2.258, 2.258, 2.258], "ωB97M-V_bond_orders": [0.14, 0.14, 0.13, 0.14, 0.14]}], "ωB97M-V_charges_e": {"Mn": 1.46, "F": -0.84, "H₂O, on average": 0.07}, "ωB97M-V_spin_on_the_centre": 4.79, "most_positive_proton": {"on": "O", "ωB97M-V_charge_e": 0.431, "B3LYP-D4_bond_length_Å": 0.971}, "ωB97M-V_levels_eV": {"highest filled": -9.147, "lowest empty": 0.432}, "ωB97M-V_dipole_D": 11.99, "ωB97M-V_SMD_solvation_energy_kJ_per_mol": -385.7, "B3LYP-D4_zero_point_energy_kJ_per_mol": 314.8, "symmetry_number": 4, "searched": {"relaxations by the learned potential": 264, "constitutions ranked by DFT": 13, "forms that DFT began to relax": 7}, "other_forms": [{"form": "[MnF(H₂O)₄]⁺", "spin": "sextet", "shape": "trigonal bipyramidal", "donors": {"F": 1, "H₂O": 4}, "free_energy_above_it_with_no_outer_waters_kJ_per_mol": {"ωB97M-V": 10.2, "PBE0-D3(BJ)": 6.0, "r²SCAN-D4": 10.5, "LC-ωPBE-D3(BJ)": 4.6}}], "its_clusters_with_outer_waters": [{"hydrogen_bonds_given_to_the_outer_waters": 10, "hydrogen_bonds_taken_from_them": 6, "ωB97M-V_charge_on_them_e": 0.3, "B3LYP-D4_bonds_to_the_centre_Å": {"F": [2.077], "H₂O": [2.212, 2.222, 2.244, 2.293, 2.316]}, "ωB97M-V_chemical_potential_less_that_with_no_outer_waters_kJ_per_mol": -26.0}]}, {"species": "F⁻", "spin": "singlet", "ωB97M-V_most_negative_donor's_charge_e": -1.0, "ωB97M-V_levels_eV": {"highest filled": -10.196, "lowest empty": 3.901}, "ωB97M-V_dipole_D": 0.0, "ωB97M-V_SMD_solvation_energy_kJ_per_mol": -358.7, "B3LYP-D4_zero_point_energy_kJ_per_mol": 0.0, "symmetry_number": 1, "its_clusters_with_outer_waters": [{"hydrogen_bonds_given_to_the_outer_waters": 0, "hydrogen_bonds_taken_from_them": 5, "ωB97M-V_charge_on_them_e": -0.36, "ωB97M-V_chemical_potential_less_that_with_no_outer_waters_kJ_per_mol": -73.5}, {"hydrogen_bonds_given_to_the_outer_waters": 0, "hydrogen_bonds_taken_from_them": 4, "ωB97M-V_charge_on_them_e": -0.35, "ωB97M-V_chemical_potential_less_that_with_no_outer_waters_kJ_per_mol": -68.4}, {"hydrogen_bonds_given_to_the_outer_waters": 0, "hydrogen_bonds_taken_from_them": 4, "ωB97M-V_charge_on_them_e": -0.33, "ωB97M-V_chemical_potential_less_that_with_no_outer_waters_kJ_per_mol": -70.5}]}, {"species": "[MnF₂(H₂O)₄]", "spin": "sextet", "spins_tried": ["sextet"], "ωB97M-V_⟨S²⟩": 8.752, "coordination_number": 6, "shape": "octahedral", "opposite_each_other": ["F and F", "H₂O and H₂O", "H₂O and H₂O"], "bonds_to_the_centre": [{"donor": "F", "B3LYP-D4_lengths_Å": [2.009, 2.009], "ωB97M-V_bond_orders": [0.24, 0.24]}, {"donor": "H₂O", "B3LYP-D4_lengths_Å": [2.309, 2.311, 2.314, 2.316], "ωB97M-V_bond_orders": [0.12, 0.12, 0.12, 0.12]}], "ωB97M-V_charges_e": {"Mn": 1.45, "F, on average": -0.85, "H₂O, on average": 0.06}, "ωB97M-V_spin_on_the_centre": 4.79, "most_positive_proton": {"on": "O", "ωB97M-V_charge_e": 0.426, "B3LYP-D4_bond_length_Å": 0.971}, "ωB97M-V_levels_eV": {"highest filled": -8.405, "lowest empty": 0.59}, "ωB97M-V_dipole_D": 5.13, "ωB97M-V_SMD_solvation_energy_kJ_per_mol": -169.9, "B3LYP-D4_zero_point_energy_kJ_per_mol": 254.6, "symmetry_number": 8, "searched": {"relaxations by the learned potential": 264, "constitutions ranked by DFT": 14, "forms that DFT began to relax": 8}, "other_forms": [{"form": "[MnF₂(H₂O)₃]", "spin": "sextet", "shape": "trigonal bipyramidal", "donors": {"F": 2, "H₂O": 3}, "free_energy_above_it_with_no_outer_waters_kJ_per_mol": {"ωB97M-V": -1.0, "PBE0-D3(BJ)": -5.8, "r²SCAN-D4": -0.6, "LC-ωPBE-D3(BJ)": -6.9}}, {"form": "[MnF₂(H₂O)₂]", "spin": "sextet", "shape": "tetrahedral", "donors": {"F": 2, "H₂O": 2}, "free_energy_above_it_with_no_outer_waters_kJ_per_mol": {"ωB97M-V": 4.8, "PBE0-D3(BJ)": -4.5, "r²SCAN-D4": 5.5, "LC-ωPBE-D3(BJ)": -7.2}}], "B3LYP-D4_harmonic_wavenumbers_cm⁻¹": "56 62 64 68 79 87 97 98 106 117 123 125 128 184 210 232 232 304 322 326 334 370 422 427 432 438 449 1572 1573 1573 1575 3759 3759 3759 3760 3835 3836 3836 3836", "B3LYP-D4_atoms_Å": "Mn 0.000 0.000 0.000; F 1.905 0.237 0.590; F -1.902 -0.230 -0.604; O -0.055 2.200 -0.704; O 0.063 -2.214 0.677; O -0.732 0.656 2.095; O 0.729 -0.619 -2.102; H -0.920 2.632 -0.612; H 0.567 2.787 -0.245; H 0.688 -2.402 1.396; H -0.784 -2.577 0.980; H -0.100 0.497 2.815; H -1.561 0.251 2.396; H 1.612 -1.022 -2.124; H 0.153 -1.253 -2.558", "forms_compared_with_outer_waters": {"about": "Each is from its own search, and as DFT left it. Their free energies are by ωB97M-V and the learned potential's vibrations, and are unsure by about 10 kJ/mol. ", "forms": [{"form": "[MnF₂(H₂O)₄]", "spin": "sextet", "shape": "octahedral", "donors": {"F": 2, "H₂O": 4}, "free_energy_kJ_per_mol": 0}, {"form": "[MnF₂(H₂O)₃]", "spin": "sextet", "shape": "trigonal bipyramidal", "donors": {"F": 2, "H₂O": 3}, "free_energy_kJ_per_mol": 16}]}, "its_clusters_with_outer_waters": [{"hydrogen_bonds_given_to_the_outer_waters": 7, "hydrogen_bonds_taken_from_them": 6, "ωB97M-V_charge_on_them_e": 0.06, "B3LYP-D4_bonds_to_the_centre_Å": {"F": [2.114, 2.116], "H₂O": [2.227, 2.232, 2.273, 2.279]}, "ωB97M-V_chemical_potential_less_that_with_no_outer_waters_kJ_per_mol": -48.7}], "the_first_cluster's_B3LYP-D4_atoms_Å": "Mn 0.000 0.000 0.000; F 2.091 -0.241 0.222; F -2.052 0.314 -0.401; O 0.454 2.145 -0.419; O -0.170 -2.172 0.461; O -0.296 0.416 2.221; O 0.179 -0.483 -2.214; H -0.390 2.640 -0.551; H 0.944 2.621 0.291; H 0.389 -2.443 1.229; H -1.080 -2.491 0.692; H 0.558 0.133 2.638; H -1.020 -0.129 2.622; H 1.060 -0.917 -2.342; H -0.479 -1.121 -2.531; O -0.631 2.980 3.016; H -0.611 3.017 3.985; H -0.550 2.016 2.782; O 2.739 -1.398 -2.021; H 2.817 -2.355 -1.889; H 2.619 -1.017 -1.111; O -2.540 -0.876 3.073; H -3.112 -0.187 2.636; H -2.808 -0.906 4.003; O 2.260 -0.281 2.814; H 2.729 0.523 3.139; H 2.340 -0.251 1.823; O -3.832 0.884 1.524; H -3.653 1.830 1.714; H -3.209 0.670 0.791; O 3.456 2.136 3.411; H 2.872 2.671 2.821; H 3.307 2.490 4.301; O -3.001 3.542 1.800; H -2.167 3.445 2.324; H -3.467 4.309 2.166; O -2.134 2.986 -0.813; H -2.246 2.011 -0.762; H -2.477 3.306 0.050; O -2.688 -2.939 1.183; H -3.152 -2.536 0.412; H -2.753 -2.273 1.903; O -3.591 -1.697 -1.121; H -3.038 -0.900 -0.921; H -4.502 -1.371 -1.159; O 1.706 3.441 1.705; H 1.901 4.373 1.526; H 0.876 3.437 2.244; O 1.365 -2.883 2.653; H 1.734 -2.011 2.916; H 0.789 -3.145 3.387"}], "run_times": ["a search by a learned potential (OrbMol-v2, with a cheap continuum), with single points by B3LYP-D4 in C-PCM water in PySCF, 3 runs (3 to 20 atoms): 18 to 203 s each on 8 vCPUs (AMD EPYC).", "relaxation of the likeliest forms by B3LYP-D4 in C-PCM water, in PySCF, 4 runs (14 to 20 atoms): 80 to 441 s each on 8 vCPUs (AMD EPYC).", "a search by a learned potential (OrbMol-v2, with a cheap continuum), with single points and forces by B3LYP-D4 in C-PCM water in PySCF, 2 runs (15 to 17 atoms): 169 to 177 s each on 8 vCPUs (AMD EPYC, Intel Xeon).", "relaxation of the likeliest forms by B3LYP-D4 in C-PCM water, in PySCF (3 atoms): 17 s on 4 vCPUs (AMD EPYC).", "vibrations by B3LYP-D4 in C-PCM water, in PySCF, 2 runs (3 to 9 atoms): 5 to 148 s each on 4 vCPUs (AMD EPYC).", "def2-TZVPD single points in PySCF, in four functionals in SMD water, and in ωB97M-V also in C-PCM and a vacuum, 9 runs (1 to 17 atoms): 8 to 407 s each on 4 vCPUs (AMD EPYC).", "vibrations by B3LYP-D4 in C-PCM water, in PySCF, 4 runs (12 to 17 atoms): 92 to 235 s each on 16 vCPUs (AMD EPYC, Intel Xeon).", "a search of outer waters by a learned potential (OrbMol-v2, with a cheap continuum), 6 runs (37 to 53 atoms): 409 to 1,003 s each on 32 vCPUs (AMD EPYC, Intel Xeon).", "relaxation with outer waters by B3LYP-D4 in C-PCM water, in PySCF, 6 runs (37 to 53 atoms): 219 to 1,116 s each on 16 vCPUs (AMD EPYC).", "vibrations with outer waters by B3LYP-D4 in C-PCM water, in PySCF, 9 runs (37 to 53 atoms): 590 to 1,791 s each on 32 vCPUs (AMD EPYC, Intel Xeon).", "def2-TZVPD single points in PySCF, in three functionals in SMD water, 3 runs (48 to 53 atoms): 947 to 1,617 s each on 16 vCPUs (AMD EPYC, Intel Xeon).", "single point by B3LYP-D4 in C-PCM water, in PySCF (1 atoms): 10 s on 4 vCPUs (AMD EPYC).", "def2-TZVPD single points in PySCF, in three functionals in SMD water, 3 runs (37 atoms): 510 to 528 s each on 8 vCPUs (AMD EPYC)."]}